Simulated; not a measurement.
{"formula": "FeCo7", "space_group": "Immm", "property": "Bader charges", "method": {"name": "r²SCAN, with Bader's analysis of the density", "program": "our DFT code", "known_error": "In our tests on over 100 crystals, our DFT code's and VASP's mean charges of an element differed by 0.01 e in the median, and by about 0.3 e at most, in perchlorates, where our DFT code's match a calculation with all the electrons."}, "notes": ["Sites are numbered by element in the order of the structure's list, and are given only where an element's atoms differ by 0.05 e or more.", "A Bader charge is not an oxidation state: in a salt it's usually smaller, and in an alloy it also counts how the atoms share the space.", "Our own script averages the atoms' charges, and gives any maximum of the density on a bond between two like atoms of a non-metal or metalloid to those atoms.", "Electrons between the atoms, as in an electride, count as an atom's unless the density has a maximum there.", "The remaining notes are on the crystal's structure and ground state.", "r²SCAN puts the magnetic metals Cr, Fe and Co too low in energy beside many of their compounds, so one that has been made can seem unstable, most of all where that element is among its competing phases.", "r²SCAN can give a metal moments that are too large, or that the real one lacks, and can choose the wrong order."], "structure": {"cell": {"a": 2.806, "b": 3.971, "c": 15.891}, "sites": [["Fe", "2a", 0, 0, 0], ["Co", "2c", 0.5, 0.5, 0], ["Co", "4i", 0, 0, 0.2506], ["Co", "4j", 0.5, 0, 0.1245], ["Co", "4j", 0.5, 0, 0.3739]], "relaxed_in": "r²SCAN", "starting_structure": "a calculated one from the Alexandria database"}, "values": {"mean_charges_e": {"Fe": 0.27, "Co": -0.04}, "charges_of_unlike_sites_e": {"Co1": -0.12, "Co2": 0.0, "Co3": -0.06, "Co4": -0.01}, "mean_basin_volumes_Å3": {"Fe": 10.6, "Co": 11.1}}, "ground_state": {"method": "r²SCAN", "program": "our DFT code", "energy_above_hull_meV_per_atom": 1, "magnetic_order": "ferromagnetic"}, "run_times": {"this_property": ["Our DFT code, r²SCAN single point with Bader charges (8 atoms, 1,200 k-points, spin-polarised): 67 s on 16 vCPUs (Intel Xeon)."]}}